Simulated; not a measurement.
{"formula": "CsO2", "space_group": "C2/m", "property": "magnetic ground state among collinear orders", "method": {"name": "r²SCAN", "program": "dft", "known_error": "On insulators without a U in our tests, it told rightly whether a magnet has a net moment or is an antiferromagnet in 124 of 135, missed measured ordered moments by 0.4 μB on average, and gave an order to 9 of 22 that really have none. Its competing phases and elements may have used one too. Put on one zero, their energies agreed within 0.13 meV per atom in nine of ten, but about one magnetic run in fifty ended in another state."}, "notes": ["The moments are spins alone, and a site's is that within a sphere whose radius is about 0.4 of its atom's shortest bond.", "Where the moments lie on non-metals, the gap in r²SCAN can be far narrower than a hybrid functional's."], "caution": "Some of these results are doubtful; see the notes after them.", "values": {"magnetic_order": "ferromagnetic", "kind_of_order_is_decided_in_this_method": false, "net_moment_μB_per_formula_unit": 1.0, "magnetisation_T": 0.17, "site_moments_μB": {"O": 0.32}, "list_of_orders_from_another_structure_or_filling": [{"order": "spins opposed in half of the O–O pairs at 3.85 Å, half at 4.37 Å and all at 5.93 Å", "energy_meV_per_magnetic_atom": -34}, {"order": "spins opposed in half of the O–O pairs at 3.85 Å, all at 4.37 Å and none at 5.93 Å", "energy_meV_per_magnetic_atom": -18.5}, {"order": "parallel spins", "energy_meV_per_magnetic_atom": 0}, {"order": "spins opposed in half of the O–O pairs at 3.85 Å, all at 4.37 Å and all at 5.93 Å", "energy_meV_per_magnetic_atom": 18.9}]}, "structure": {"cell": {"a": 8.625, "b": 4.154, "c": 4.614, "beta": 121.38}, "sites": [["Cs", "2a", 0, 0, 0], ["O", "4i", 0.4097, 0, 0.412]], "relaxed_in": "r²SCAN", "starting_structure": "a calculated one from the Materials Project"}, "ground_state": {"method": "r²SCAN", "program": "dft", "energy_above_hull_meV_per_atom": 0}, "notes_on_the_results": {"notes": ["By their coarse meshes of k-points, the list's energies can be several meV off.", "The crystal's relaxation began in space group I4/mmm with 3 atoms in the primitive cell, and didn't keep that symmetry.", "The magnetic order is undecided, since an order that lay near or below parallel spins in rougher runs has no final run on this structure. The values are for the lowest that has one.", "This is the lowest state found from six collinear starts. The list's distances and energies, per O, are from rougher runs with fewer k-points, on the structure to which parallel spins first relaxed. With the two compared states relaxed and with the full k-points, the best other state lies 2.9 meV per O higher. The list leaves out further states, from +45 up. In the list, the states at 0 and +18.9 are metals.", "Parallel spins gain 46 meV per O by a distortion that changes the crystal's symmetry, to which an opposed order led.", "Another order, which lay 18.5 meV per O below parallel spins in the rougher runs, has no final run on this state's structure. So their lead may be smaller.", "The list is from before parallel spins gained 46 meV per O, so its differences hold much of that gain, and aren't couplings of the spins."]}}